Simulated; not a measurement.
{"formula": "Te", "space_group": "P6_3mc", "property": "Bader charges", "method": {"name": "r²SCAN+rVV10, with Bader's analysis of the density", "program": "our DFT code", "known_error": "In our tests on over 100 crystals, our DFT code's and VASP's mean charges of an element differed by 0.01 e in the median, and by about 0.3 e at most, in perchlorates, where our DFT code's match a calculation with all the electrons."}, "notes": ["Sites are numbered by element in the order of the structure's list, and are given only where an element's atoms differ by 0.05 e or more.", "A Bader charge is not an oxidation state: in a salt it's usually smaller, and in an alloy it also counts how the atoms share the space.", "Our own script averages the atoms' charges, and gives any maximum of the density on a bond between two like atoms of a non-metal or metalloid to those atoms.", "The values leave out spin–orbit coupling.", "The remaining notes are on the crystal's structure and ground state.", "The ground state's two gaps alone don't show whether spin–orbit coupling has inverted the bands."], "caution": "The crystal's structure or ground state is in some doubt; see the notes after the results.", "structure": {"cell": {"a": 4.198, "c": 13.204}, "sites": [["Te", "2a", 0, 0, 0], ["Te", "2b", "1/3", "2/3", 0.1394], ["Te", "2b", "1/3", "2/3", 0.7784]], "relaxed_in": "r²SCAN+rVV10", "starting_structure": "a calculated one from the Open Quantum Materials Database"}, "values": {"mean_charges_e": {"Te": 0.0}, "charges_of_unlike_sites_e": {"Te1": -0.2, "Te2": 0.4, "Te3": -0.19}, "mean_basin_volumes_Å3": {"Te": 33.6}}, "ground_state": {"method": "r²SCAN+rVV10", "program": "our DFT code", "energy_above_hull_meV_per_atom": 82, "magnetic_order": "none"}, "notes_on_the_results": {"notes": ["The remaining notes are on the crystal's structure and ground state.", "The crystal's relaxation began in space group Cmc2_1 with 6 atoms in the primitive cell, and ended within 0.03 Å of the higher symmetry of space group P6_3mc.", "The crystal lies 82 meV per atom above another structure of this formula, a measured one (COD 9008580) in space group P3_221, whose strongest bonds, judged by their lengths, form chains.", "In r²SCAN+rVV10, a gap as narrow as this crystal's is often half the real one, or less."]}, "run_times": {"this_property": ["Our DFT code, r²SCAN+rVV10 single point with Bader charges (6 atoms, 225 k-points): 34 s on 4 vCPUs (Intel Xeon)."]}}